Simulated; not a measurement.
{"formula": "La2Zn4GaAl3", "space_group": "P-4m2", "property": "Bader charges", "method": {"name": "r²SCAN, with Bader's analysis of the density", "program": "our DFT code", "known_error": "In our tests on over 100 crystals, our DFT code's and VASP's mean charges of an element differed by 0.01 e in the median, and by about 0.3 e at most, in perchlorates, where our DFT code's match a calculation with all the electrons."}, "notes": ["Sites are numbered by element in the order of the structure's list, and are given only where an element's atoms differ by 0.05 e or more.", "A Bader charge is not an oxidation state: in a salt it's usually smaller, and in an alloy it also counts how the atoms share the space.", "Our own script averages the atoms' charges, and gives any maximum of the density on a bond between two like atoms of a non-metal or metalloid to those atoms.", "Electrons between the atoms, as in an electride, count as an atom's unless the density has a maximum there."], "values": {"mean_charges_e": {"La": 1.41, "Zn": -1.08, "Ga": -0.42, "Al": 0.63}, "charges_of_unlike_sites_e": {"Zn1": -1.04, "Zn2": -1.03, "Zn3": -1.12}, "mean_basin_volumes_Å3": {"La": 23.2, "Zn": 21.8, "Ga": 20.4, "Al": 14.8}}, "structure": {"cell": {"a": 4.312, "c": 10.654}, "sites": [["La", "2g", 0, 0.5, 0.2488], ["Zn", "1a", 0, 0, 0], ["Zn", "1b", 0.5, 0.5, 0], ["Zn", "2g", 0, 0.5, 0.6348], ["Ga", "1c", 0.5, 0.5, 0.5], ["Al", "1d", 0, 0, 0.5], ["Al", "2g", 0, 0.5, 0.8704]], "relaxed_in": "r²SCAN", "starting_structure": "a calculated one from the Alexandria database"}, "ground_state": {"method": "r²SCAN", "program": "our DFT code", "energy_above_hull_meV_per_atom": 37, "magnetic_order": "none"}, "run_times": {"this_property": ["Our DFT code, r²SCAN single point with Bader charges (10 atoms, 432 k-points): 42 s on 4 vCPUs (AMD EPYC)."]}}